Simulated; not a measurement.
{"formula": "BaSO4", "space_group": "Pnma", "property": "refractive index and optical absorption", "method": {"name": "r²SCAN by independent particles, moved to HSE06's gap, without excitons, local fields, phonons or spin–orbit coupling", "program": "dft", "known_error": "In our tests on 54 crystals with direct gaps over 1.2 eV, it missed the refractive index measured below the gap by 3% on average, while Abbe numbers were about a quarter too high, and absorption near the edge was often only half the measured."}, "notes": ["The onsets share the error of HSE06's gap. In our tests on 19 crystals other than halides to which it gave over 6 eV, HSE06 missed the measured gap, mostly an edge of absorption, by 0.65 eV on average, and was usually too narrow.", "The remaining notes are on the crystal's structure and ground state.", "The gap in r²SCAN is typically 20 to 30% too narrow, by our tests."], "caution": "The crystal's structure or ground state is in some doubt; see the notes after the results.", "values": {"refractive_index_at_long_wavelengths": 1.67, "electronic_permittivity": 2.78, "refractive_index_at_589_nm": 1.68, "refractive_index_at_589_nm_by_polarisation": {"along a": 1.69, "along b": 1.67, "along c": 1.67}, "birefringence_at_long_wavelengths": 0.019, "birefringence_at_589_nm": 0.02, "abbe_number": 79, "onset_of_direct_absorption_at_1_per_μm_eV": 8.5, "onset_above_band_gap_eV": 0.38, "onset_of_direct_absorption_at_10_per_μm_eV": 8.76, "direct_absorption_at_589_nm_per_μm": 0, "efficiency_of_an_ideal_solar_cell_0.5_μm_thick_by_direct_absorption_percent": 0.0}, "measured": ["The measured refractive index is 1.648, for visible light polarised along a (assessed by Fleischer et al., U.S. Geological Survey Bulletin 1627, 1984). In this crystal's measurements the axes have been renamed where needed, so that a, b and c should be those of about 8.88, 5.45 and 7.16 Å. The papers and the calculated cell may name them otherwise.", "The measured refractive index is 1.637, for visible light polarised along b (assessed by Fleischer et al., U.S. Geological Survey Bulletin 1627, 1984). In this crystal's measurements the axes have been renamed where needed, so that a, b and c should be those of about 8.88, 5.45 and 7.16 Å. The papers and the calculated cell may name them otherwise.", "The measured refractive index is 1.636, for visible light polarised along c (assessed by Fleischer et al., U.S. Geological Survey Bulletin 1627, 1984). In this crystal's measurements the axes have been renamed where needed, so that a, b and c should be those of about 8.88, 5.45 and 7.16 Å. The papers and the calculated cell may name them otherwise.", "An index that is measured with visible or near-infrared light lies above its long-wavelength limit, and the more so the nearer the light is to the gap.", "Measured: refractive index 1.637 (barite, at 589 nm, mean index).", "Measured: refractive index 1.636 (barite).", "Measured: refractive index 1.64 (rhombic, anisotropic).", "Measured: refractive index 1.636 (barite, at 589 nm, single value).", "Measured: refractive index 1.637 (single value).", "Measured: refractive index 1.648 (baryte, at 589.3 nm, birefringent).", "Measured: size of the birefringence 0.012 (baryte, single crystal, at 589 nm).", "Measured: size of the birefringence 0.012 (barytes, at 589 nm, gamma minus alpha)."], "structure": {"cell": {"a": 8.906, "b": 5.453, "c": 7.176}, "sites": [["Ba", "4c", 0.1846, 0.25, 0.1577], ["S", "4c", 0.0635, 0.25, 0.6906], ["O", "4c", 0.1852, 0.25, 0.5503], ["O", "4c", 0.4136, 0.25, 0.8942], ["O", "8d", 0.0807, 0.029, 0.8115]], "relaxed_in": "r²SCAN", "starting_structure": "a measured one from the Crystallography Open Database"}, "ground_state": {"method": "r²SCAN", "program": "dft", "energy_above_hull_meV_per_atom": 0, "magnetic_order": "none"}, "notes_on_the_results": {"notes": ["Every transition is moved up by 1.10 eV, which makes the least direct gap 8.17 eV, as in HSE06. The band gap in HSE06 is 8.12 eV, and without phonons nothing is absorbed between the two.", "The transition across r²SCAN's least direct gap, at Γ, is weak: its Kane energy 2|p|²/m is 0.21 eV, as a mean over polarisations (0.00 along a, 0.62 along b and 0.00 along c). The first transition at that point whose mean Kane energy is 1 eV or more lies 0.61 eV higher.", "Direct absorption that is under 1 per μm, but can still matter in a thick piece, begins at the least direct gap of 8.17 eV.", "Some polarisation reaches 1 per μm at 8.43 eV, and at 8.66 eV all of them do, a spread of 0.23 eV. By axis, it is first reached at 8.53 eV along a, 8.43 eV along b and 8.66 eV along c.", "Up to 15 eV, the mean ε₂, smoothed, has peaks of 4.8 at 11.8 eV and 3.0 at 14.5 eV.", "The remaining notes are on the crystal's structure and ground state.", "Learned potentials relaxed some other structures of this formula and put them higher, and DFT didn't calculate them, so one may still be lower."]}, "run_times": {"this_property": ["HSE06 single point with band energies (24 atoms, 16 k-points, bands at 2 k-points): 56 s on 16 vCPUs (AMD EPYC).", "r²SCAN single point with independent-particle optics, 2 runs (24 atoms, 48 k-points): 19 s (1 k-point for the optics, 75 empty bands) and 12 min (105 empty bands) on 4 vCPUs (AMD EPYC).", "Together these used 64 vCPU-minutes."]}}